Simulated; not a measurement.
{"formula": "Pd6Ag5Te", "space_group": "Immm", "property": "relaxed structure and formation energy", "method": {"name": "r²SCAN", "program": "dft", "known_error": "On alloys and other crystals with few anions or none in our tests, it missed measured formation enthalpies by 0.05 eV per atom and volumes by 1.5% on average. Its competing phases and elements may have used any of our builds. Put on one zero, their energies agreed within 0.13 meV per atom in nine of ten, but about one magnetic run in fifty ended in another state."}, "notes": ["A learned potential took the relaxation's first steps, and DFT finished it. No distortion of lower symmetry was looked for, except any that an order of spins or orbitals brings, so the crystal may be unstable against one.", "The values with spin–orbit coupling rest on a further run, with no atom moved. All the others leave it out.", "The hull is built from a list of measured and predicted phases of these elements, in the same method. Most of those were relaxed by a learned potential and then loosely by DFT, which in a few left the potential's cell as it was.", "In our tests the cohesive energies of 22 transition metals missed by 0.4 eV per atom on average, and a compound carries its elements' errors in proportion.", "The states at the Fermi level are averaged over about 0.1 eV.", "A label such as Pd1 counts that element's sites, in the structure's order.", "The formation energy is relative to fcc Pd (ferromagnetic in r²SCAN, unlike the real metal; the moments lower that metal by about 10 meV per Pd atom), fcc Ag and trigonal Te.", "Our list of phases has no other structure of this formula, so none was compared."], "values": {"formation_energy_eV_per_atom": -0.144, "energy_above_hull_meV_per_atom": 0, "cohesive_energy_eV_per_atom": 3.58, "band_gap_eV": 0.0, "states_at_fermi_level_per_eV_per_atom": 0.29, "unenhanced_sommerfeld_coefficient_mJ_per_K2_per_mol_of_atoms": 0.69, "density_g_per_cm3": 10.94, "volume_Å3_per_atom": 16.51, "magnetic_order": "none", "formation_energy_with_spin_orbit_eV_per_atom": -0.14, "band_gap_with_spin_orbit_eV": 0.0, "states_at_fermi_level_with_spin_orbit_per_eV_per_atom": 0.3, "dimensions_of_bonding": 3, "is_polar": false, "nearest_neighbours_Å": {"Pd–Te": 2.65, "Pd–Ag": 2.71}, "neighbours": {"Pd1": "2 Te at 2.71 Å, 6 Ag (2 at 2.82, 2 at 2.91 and 2 at 2.92 Å) and 5 Pd (4 at 2.98 and 1 at 3.25 Å)", "Pd2": "1 Te at 2.65 Å, 7 Ag at 2.71 to 2.88 Å and 4 Pd (2 at 2.98 and 2 at 3.15 Å)", "Ag1": "8 Pd (4 at 2.80 and 4 at 2.92 Å) and 4 Ag at 2.96 Å [cuboctahedron]", "Ag2": "8 Pd (2 at 2.82, 2 at 2.85 and 4 at 2.88 Å) and 4 Ag (2 at 2.91 and 2 at 2.96 Å) [cuboctahedron]", "Ag3": "8 Pd (2 at 2.71, 4 at 2.77 and 2 at 2.91 Å) and 2 Ag at 2.91 Å", "Te": "8 Pd (4 at 2.65 and 4 at 2.71 Å) [TePd₈ cube]"}, "lowest_mixture_of_other_formulas": [{"formula": "PdAg", "space_group": "R-3m", "share_of_atoms": 0.417, "formation_energy_eV_per_atom": -0.076, "structure_is_from": "the Materials Project"}, {"formula": "Pd4Ag5", "space_group": "C2/m", "share_of_atoms": 0.375, "formation_energy_eV_per_atom": -0.076, "structure_is_from": "Alexandria"}, {"formula": "Pd3Te2", "space_group": "R32", "share_of_atoms": 0.208, "formation_energy_eV_per_atom": -0.398, "structure_is_from": "OQMD"}], "energy_above_that_mixture_meV_per_atom": -1}, "structure": {"cell": {"a": 4.324, "b": 7.184, "c": 12.756}, "sites": [["Pd", "4g", 0, 0.2735, 0], ["Pd", "8l", 0, 0.235, 0.3396], ["Ag", "2b", 0, 0.5, 0.5], ["Ag", "4i", 0, 0, 0.1591], ["Ag", "4j", 0.5, 0, 0.3113], ["Te", "2c", 0.5, 0.5, 0]], "relaxed_in": "r²SCAN", "before_relaxation": {"source": "a calculated one from the Alexandria database", "space_group": "Immm", "cell": {"a": 4.331, "b": 7.393, "c": 12.75}, "sites": [["Pd", "4g", 0, 0.2741, 0], ["Pd", "8l", 0, 0.235, 0.3393], ["Ag", "2b", 0, 0.5, 0.5], ["Ag", "4i", 0, 0, 0.1583], ["Ag", "4j", 0.5, 0, 0.3116], ["Te", "2c", 0.5, 0.5, 0]]}}, "notes_on_the_results": {"notes": ["The relaxed crystal is itself among the listed phases, one from Alexandria.", "No lower state came from starting with parallel spins."]}, "run_times": {"relaxation_and_ground_state": ["The learned potential PET-MAD, first guess at the structure, which DFT may not use (12 atoms): 8 s on 4 vCPUs (Intel Xeon).", "r²SCAN single point, 4 runs (12 atoms): from 15 s (48 k-points, spin-polarised) to 28 s (192 k-points, spin-polarised, light settings) on 4 vCPUs (AMD EPYC), summing to 83 s.", "r²SCAN single point (12 atoms, 480 k-points): 13 s on 16 vCPUs (AMD EPYC).", "r²SCAN relaxation (12 atoms, 192 k-points, 5 steps): 11 s on 16 vCPUs (AMD EPYC).", "r²SCAN single point with band energies (12 atoms, 243 k-points, bands at 193 k-points): 23 s on 16 vCPUs (AMD EPYC).", "r²SCAN single point with density of states (12 atoms, 135 k-points, 1,080-point k-mesh for the density of states): 13 s on 16 vCPUs (AMD EPYC).", "r²SCAN+SOC single point with density of states (12 atoms, 135 k-points, 1,080-point k-mesh for the density of states): 48 s on 16 vCPUs (AMD EPYC).", "Together these used 35 vCPU-minutes."]}}